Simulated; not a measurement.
{"formula": "BaAuSn3", "space_group": "I4mm", "property": "electron–phonon coupling and superconductivity", "method": {"name": "Harmonic phonons and their coupling to the electrons by linear response in r²SCAN, without spin–orbit coupling, and then the isotropic Eliashberg equations, with an assumed μ* of 0.13, the conventional value (arXiv:cond-mat/9604124), which we take at the phonons' root mean square energy", "program": "dft", "known_error": "In our tests on 39 superconductors it gave 0.3 to 5.5 times the measured transition temperature, and typically 1.3 times, on 20 its λ was typically 1.5 times the value inferred from experiment, and a few metals that hardly superconduct, or don't, got transitions of up to 12 K."}, "notes": ["The mesh of phonons stands for a supercell 11 Å wide. The electrons' smearing of 0.4 eV, with which the phonons were calculated, can hide a weak charge-density wave. For the sums over the Fermi surface, the phonons and their coupling were interpolated onto a much denser mesh.", "Spin–orbit coupling is left out, which may matter with Au.", "A transition temperature of zero means that none was found down to 0.1 K."], "caution": "Some of these results are doubtful; see the notes after them.", "values": {"electron_phonon_coupling_lambda": 0.31, "lambda_by_the_element_that_moves": {"Ba": 0.06, "Au": 0.07, "Sn": 0.18}, "three_lowest_branches_share_of_lambda_percent": 31, "most_strongly_coupled_share_of_the_zone_that_gives_half_of_lambda_percent": 36, "superconducting_temperature_K": 0.0, "superconducting_temperature_at_other_mu_star_K": {"0.10": 0, "0.16": 0}, "superconducting_temperature_anisotropic_K": 0.0, "sommerfeld_coefficient_with_phonon_enhancement_mJ_per_K2_per_mol_of_formula_units": 3.5, "states_of_both_spins_at_fermi_level_per_eV_per_atom": 0.23, "plasma_energy_eV": 4.5, "root_mean_square_fermi_speed_1e6_m_per_s": 0.98, "coupling_weighted_logarithmic_mean_phonon_energy_meV": 8.6, "coupling_weighted_root_mean_square_phonon_energy_meV": 11, "lambda_times_mean_square_phonon_energy_meV2": 38, "phonon_energy_below_which_half_of_lambda_lies_meV": 8.5, "highest_phonon_energy_meV": 20}, "structure": {"cell": {"a": 5.058, "c": 11.175}, "sites": [["Ba", "2a", 0, 0, 0], ["Au", "2a", 0, 0, 0.3547], ["Sn", "2a", 0, 0, 0.5992], ["Sn", "4b", 0, 0.5, 0.2479]], "relaxed_in": "r²SCAN", "starting_structure": "a measured one from the Crystallography Open Database"}, "ground_state": {"method": "r²SCAN", "program": "dft", "energy_above_hull_meV_per_atom": 0, "magnetic_order": "none"}, "notes_on_the_results": {"notes": ["With an eighth of the points on the mesh for the Fermi surface, λ comes out within 1%. The full mesh's density of states is within 3% of the converged one. The phonons' own mesh wasn't refined. The phonons were calculated directly at none of the wavevectors that would double the primitive cell, so an instability there could be missed."]}, "run_times": {"this_property": ["r²SCAN single point, 2 runs (5 atoms): 7 s (75 k-points) and 18 s (600 k-points) on 4 vCPUs (AMD EPYC).", "r²SCAN relaxation (5 atoms, 256 k-points, 2 steps): 13 s on 4 vCPUs (AMD EPYC).", "r²SCAN DFPT electron–phonon coupling with its ground state, Boltzmann resistivity and Eliashberg equations (5 atoms, 243 k-points, 9-point q-mesh, 4,608-point fine k- and q-mesh): 55 min on 16 vCPUs (AMD EPYC).", "Together these used 15 vCPU-hours."]}}